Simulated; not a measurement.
{"title": "On bare anatase TiO₂(101), one Ti atom takes 3 acac", "sort": "removal by an acid", "process": "A model of a step in thermal atomic layer etching. Materials and reagents are varied systematically, so this pair needn't be a known or workable etch.", "surface": "bare anatase TiO₂(101). The reacting atom is one of the top Ti atoms, chosen for its low coordination. It starts with 5 O as neighbours.", "notation": "Each energy is that of its equation's right side less the left, so it's negative where energy is released. What isn't in square brackets is a gas. acac is acetylacetonate.", "series": [{"series": "On oxides, a metal atom takes 3 acac", "what_changes": "the surface", "here": "bare anatase TiO₂(101)"}, {"series": "On bare anatase TiO₂(101), one Ti atom takes 3 of an anionic ligand", "what_changes": "the ligand", "here": "acac"}, {"series": "On bare anatase TiO₂(101), one Ti atom takes one acac after another", "what_changes": "their number", "here": 3}], "method": {"slab": "The slab was cut from the bulk crystal, with 4 corrugated layers, of which the lowest is held. Its back is bare and relaxed. For this record DFT relaxed all but the 48 held atoms of the slab's 192 (Ti₆₄O₁₂₈), in a periodic cell of 12.73 by 12.73 Å at 107° (1.55 nm²) that is 32.5 Å high.", "dft": "Plane-wave PAW DFT in our DFT code, with a cutoff of 570 eV (around which the plane waves fade out), the Γ point alone, Gaussian smearing of 0.02 eV and a dipole correction. Each gas is one molecule in a box, at the same cutoff. Structures were converged on r²SCAN+rVV10's own forces, to 0.03 eV/Å unless a doubt says otherwise, by our optimiser, in which a learned potential only chooses the next point. Each energy is then a single point with a search for lower electronic states, magnetic ones included. The values in HSE06-D3(BJ), rev-vdW-DF2, RPBE and ωB97M-V are such single points on r²SCAN+rVV10's structures, and not those methods' own minima or saddles. RPBE has no dispersion term, so can put a state that dispersion binds, as it does a large adsorbed molecule, far too high.", "search": "Each changed surface was searched with the potential PET-MAD-S 1.6, learned from r²SCAN without spin, with D3(BJ) added, in 432 relaxations from random starts, short hot dynamics, ligands placed anew, hops of anions and hops of protons. Only forms in which every ligand is whole and bonded to the reacting atom, and no other metal atom has moved by over 1.6 Å, were counted. Those counts include a deeper search, from new starts and with more moves of anions, for the surface with 2 acac on its Ti atom and 2 H on its O atoms and the surface with 3 acac on its Ti atom and 3 H on its O atoms. More starts were then made from these states' forms and their relatives' (with other ligands, or more or fewer, on this slab or a like one), and most were first relaxed and ranked with a second learned potential. Such a start led DFT to the given form of [the surface with 2 acac on its Ti atom and 2 H on its O atoms] and [the surface with 3 acac on its Ti atom and 3 H on its O atoms]. This record's counts and times leave out that ranking, and the starts that weren't kept. Molecules' shapes and spins were searched with the learned potential OrbMol-v2. DFT relaxed the lowest one or few of each, and its own lowest is given. A lower form may exist."}, "known_errors": ["This sort missed our check against whether acetylacetone etches oxide powders continuously, a little or not at all, which tests only an order. Over 9 cases, the energy of an atom's whole removal from one flat face in r²SCAN+rVV10 put 7 of 20 like pairs (35%) in the measured order, where the mark was 75% and chance gives 50%. So these energies alone don't tell which oxides an acid etches. No other acid was tested. Split afterwards, 4 of 6 pairs of one valence were right, but only 3 of the other 14. The likely reason is that these energies lack the entropy of the gas that is used up, and so favour a metal that takes more ligands.", "A search with twice the effort and another seed led DFT to a form of one of the changed surfaces over 0.1 eV lower in 11 of 46 repeated cases (by up to 1.33 eV). Those repeats were made without any deeper search. On halides, slabs with 1.5 to 2.1 times the atoms changed 12 cases' energies by 0.076 eV on average (2.1% of their mean size), and by at most 0.22. VASP, on the same structures and where it found the same total moments, changed 26 cases' energies by 0.035 eV on average (1.3% of their mean size), and by at most 0.18. A finer k-mesh changed 24 cases' energies by 0.007 eV on average (0.2% of their mean size), and by at most 0.08.", "With two or more ligands on the atom, one search alone can miss a far lower form. ", "Molecules and crystals passed our check of the changes between like cases, against measured or tabulated enthalpies, which include the vibrations that these energies lack. r²SCAN+rVV10's mean errors, with their shares of the enthalpies' mean size, were 0.17 eV (5%) for 19 sublimations of halides, 0.10 eV (9%) for 13 gaseous dimers and adducts, 0.31 eV (33%) for 9 gas reactions that each exchange two to four F for Cl (half of it from InF₃ alone) and 0.33 eV (35%) for 4 reactions that form gaseous acetylacetonates. In the first two groups its values mostly lie above the enthalpies. On r²SCAN+rVV10's structures the four shares were 4, 8, 50 and 52% in HSE06-D3(BJ); 11, 10, 39 and 46% in rev-vdW-DF2; 43, 42, 41 and 53% in RPBE; 4, 5, 35 and 24% in ωB97M-V.", "Energies are electronic ones, extrapolated to no smearing, with no zero-point, thermal or entropy terms and no spin–orbit coupling. They hold for this slab and coverage, and the slab's size wasn't varied for this case.", "These are differences between minima. No barrier was calculated, nor any decomposition of the ligands, and each gas is the one written molecule, though some would condense or form larger ones."], "doubts": ["Some of these results are doubtful; see the notes after them."], "values": [{"quantity": "energy to take up the last ligand from its acid", "definition": "[the surface with 2 acac on its Ti atom and 2 H on its O atoms] + Hacac → [the surface with 3 acac on its Ti atom and 3 H on its O atoms]", "eV": {"r²SCAN+rVV10": -0.38, "HSE06-D3(BJ)": -0.27, "rev-vdW-DF2": -0.42, "ωB97M-V": -0.44}}], "notes": ["With 2 acac, 1 of the surface's own O has changed site. That state's energy includes this, on which the methods can differ much.", "In the search for the surface with 3 acac on its Ti atom and 3 H on its O atoms, the learned potential met a form 0.51 eV below the given one, in which a ligand was no longer bonded to the reacting atom, and which DFT didn't calculate. That form was passed over, so the state may be metastable.", "With 3 acac, 1 proton lies under the surface, and no way there was calculated. So that state's energy isn't that of binding on top.", "With 3 acac, the Ti atom has moved 3.2 Å from its site, and is already partly removed."], "states": {"about": "All of these are r²SCAN+rVV10's, unless a key names another method. An atom's number is its place in the cell, and a bonded neighbour is any atom within about 1.3 times the sum of the covalent radii. A slab's gap and edges are those of the whole thin slab at its k-points, surface states and underside included, so they aren't the material's own. The dipole is the whole cell's, and is positive where its positive end is on top. Numbers differ from state to state. Positions are those of the reacting atom, its ligands and their bonded neighbours, or of the atoms around a vacancy, with the vacuum along +z.", "each": [{"state": "the starting surface", "formula": "Ti₆₄O₁₂₈", "bonded_neighbours_Å": {"Ti181": "O149 1.77, O189 1.82, O173 1.97, O175 1.97, O164 2.03"}, "bonds_that_tie_it_to_the_surface_Å": {"Ti181": [1.77, 1.82, 1.97, 1.97, 2.03]}, "bader_charges_e": {"Ti181": 2.29}, "gap_eV": {"r²SCAN+rVV10": 2.84, "HSE06-D3(BJ)": 3.98}, "band_edges_from_the_vacuum_eV": {"r²SCAN+rVV10": {"highest_filled": -7.83, "lowest_empty": -4.99}, "HSE06-D3(BJ)": {"highest_filled": -8.55, "lowest_empty": -4.58}}, "dipole_e_Å": 0.01, "positions_Å": "O149 4.03 8.75 16.42; O164 6.37 7.03 17.39; O173 4.08 6.37 18.14; O175 6.32 9.41 18.14; Ti181 4.79 8.19 17.92; O189 3.51 9.14 18.80"}, {"state": "the surface with 2 acac on its Ti atom and 2 H on its O atoms", "formula": "Ti₆₄C₁₀H₁₆O₁₃₂", "other_starts_relaxed_by_dft_lie_higher_by_eV": [0.3, 0.76, 0.93, 0.98, 1.03], "bonded_neighbours_Å": {"Ti181": "O164 1.86, O175 1.89, O149 1.90, O195 1.97, O173 2.01, O215 2.26", "H193": "O189 0.97", "H194": "O189 0.97"}, "bonds_that_tie_it_to_the_surface_Å": {"Ti181": [1.86, 1.89, 1.9, 2.01]}, "ligands'_bonds_to_metal_atoms_Å": ["acac: O195–Ti181 1.97, O201–Ti183 1.97", "acac: O209–Ti184 2.01, O215–Ti157 2.18, O215–Ti181 2.26"], "rise_from_its_starting_place_Å": 0.15, "bader_charges_e": {"Ti181": 2.36, "O195": -1.25, "O201": -1.24, "O209": -1.23, "O215": -1.26, "sum over the ligands": -1.21}, "gap_eV": {"r²SCAN+rVV10": 2.16, "HSE06-D3(BJ)": 2.99}, "dipole_e_Å": 1.05}, {"state": "the surface with 3 acac on its Ti atom and 3 H on its O atoms", "formula": "Ti₆₄C₁₅H₂₄O₁₃₄", "other_starts_relaxed_by_dft_lie_higher_by_eV": [0.05, 0.83, 0.87, 0.91, 0.98], "bonded_neighbours_Å": {"Ti181": "O189 1.80, O216 1.91, O230 1.98, O196 1.98, O224 1.99, O202 2.09", "H193": "O173 0.97", "H194": "O149 0.97", "H195": "O175 0.98"}, "bonds_that_tie_it_to_the_surface_Å": {"Ti181": [1.8]}, "ligands'_bonds_to_metal_atoms_Å": ["acac: O196–Ti181 1.98, O202–Ti181 2.09", "acac: O210–Ti182 2.03, O216–Ti181 1.91", "acac: O224–Ti181 1.99, O230–Ti181 1.98"], "rise_from_its_starting_place_Å": 2.78, "bader_charges_e": {"Ti181": 2.36, "O196": -1.21, "O202": -1.23, "O210": -1.22, "O216": -1.21, "O224": -1.21, "O230": -1.22, "sum over the ligands": -1.72}, "gap_eV": {"r²SCAN+rVV10": 2.37, "HSE06-D3(BJ)": 3.22}, "band_edges_from_the_vacuum_eV": {"r²SCAN+rVV10": {"highest_filled": -5.58, "lowest_empty": -3.21}, "HSE06-D3(BJ)": {"highest_filled": -6.03, "lowest_empty": -2.81}}, "dipole_e_Å": 1.51, "positions_Å": "O149 3.98 8.75 16.43; O173 4.00 6.19 18.39; O175 6.41 9.54 18.29; Ti181 3.62 9.31 20.70; Ti182 -0.41 9.73 18.16; O189 3.55 9.35 18.91; H193 3.93 7.09 18.72; H194 4.71 8.20 16.76; H195 5.46 9.41 18.48; O196 2.55 10.96 20.94; C197 2.42 11.75 21.94; C198 1.85 13.09 21.63; C199 2.75 11.41 23.25; C200 3.22 10.14 23.61; C201 3.41 9.80 25.06; O202 3.47 9.21 22.79; H203 2.52 13.62 20.94; H204 1.71 13.70 22.52; H205 0.90 12.99 21.09; H206 2.57 12.14 24.02; H207 3.23 10.65 25.72; H208 4.43 9.43 25.21; H209 2.73 8.98 25.33; O210 0.09 9.20 20.05; C211 -0.47 8.58 21.00; C212 -1.92 8.86 21.28; C213 0.21 7.62 21.78; C214 1.54 7.28 21.60; C215 2.16 6.12 22.30; O216 2.31 7.94 20.81; H217 -2.06 9.94 21.36; H218 -2.26 8.37 22.19; H219 -2.54 8.54 20.44; H220 -0.36 7.06 22.51; H221 3.04 6.46 22.85; H222 2.51 5.41 21.54; H223 1.46 5.62 22.97; O224 5.11 10.57 21.09; C225 6.33 10.41 21.45; C226 7.08 11.68 21.73; C227 6.94 9.17 21.57; C228 6.28 7.99 21.24; C229 6.96 6.67 21.31; O230 5.06 7.96 20.84; H231 6.94 12.37 20.90; H232 6.65 12.15 22.62; H233 8.14 11.50 21.90; H234 7.98 9.12 21.86; H235 6.40 6.02 21.99; H236 6.94 6.19 20.33; H237 7.99 6.76 21.64"}, {"state": "Hacac", "formula": "C₅H₈O₂", "bonded_neighbours_Å": {"H1": "O8 1.03"}, "bader_charges_e": {"H1": 0.65, "O8": -1.2}}]}, "notes_on_the_results": {"doubts": ["In the surface with 3 acac on its Ti atom and 3 H on its O atoms the ligands come within 2.6 Å of their periodic images, so its energy is that of a crowded layer."]}, "run_times": ["r²SCAN+rVV10 relaxation in our DFT code, with the learned potential PET-MAD choosing the steps, 13 runs (192 to 237 atoms): 134 to 422 s each on 16 vCPUs (AMD EPYC, AMD EPYC 9755, Intel Xeon).", "r²SCAN+rVV10 single point in our DFT code, with a search for lower electronic states, 13 runs (192 to 237 atoms): 216 to 919 s each on 16 vCPUs (AMD EPYC, AMD EPYC 9755, Intel Xeon).", "search for low forms with the learned potential PET-MAD and D3(BJ), 7 runs (195 to 237 atoms): 3,645 to 8,149 s each on 16 vCPUs (AMD EPYC, Intel Xeon).", "search for low forms with the learned potential PET-MAD and D3(BJ) (192 atoms): 4,160 s on 32 vCPUs (AMD EPYC).", "rev-vdW-DF2 single point in our DFT code, with a search for lower electronic states, 3 runs (192 to 237 atoms): 201 to 305 s each on 16 vCPUs (AMD EPYC, AMD EPYC 9755).", "RPBE single point in our DFT code, with a search for lower electronic states, 3 runs (192 to 237 atoms): 111 to 263 s each on 16 vCPUs (AMD EPYC 9755, Intel Xeon).", "HSE06-D3(BJ) single point in our DFT code, with a search for lower electronic states (192 atoms): 30 s on one H200.", "ωB97M-V single point in our DFT code, with a search for lower electronic states (192 atoms): 55 s on one H200.", "HSE06-D3(BJ) single point in our DFT code, with a search for lower electronic states, 2 runs (222 to 237 atoms): 30 to 75 s each on one H100.", "ωB97M-V single point in our DFT code, with a search for lower electronic states, 2 runs (222 to 237 atoms): 89 to 90 s each on one H100.", "search for a molecule's low forms with the learned potential OrbMol-v2 (15 atoms): 105 s on 8 vCPUs (AMD EPYC).", "r²SCAN+rVV10 relaxation of a molecule in our DFT code, with the learned potential OrbMol-v2 choosing the steps (15 atoms): 28 s on 16 vCPUs (AMD EPYC).", "r²SCAN+rVV10 single point of a molecule in our DFT code, with a search for lower electronic states (15 atoms): 48 s on 8 vCPUs (AMD EPYC).", "rev-vdW-DF2 single point of a molecule in our DFT code, with a search for lower electronic states (15 atoms): 30 s on 8 vCPUs (AMD EPYC).", "RPBE single point of a molecule in our DFT code, with a search for lower electronic states (15 atoms): 18 s on 8 vCPUs (AMD EPYC).", "HSE06-D3(BJ) single point of a molecule in our DFT code, with a search for lower electronic states (15 atoms): 13 s on one H200.", "ωB97M-V single point of a molecule in our DFT code, with a search for lower electronic states (15 atoms): 21 s on one H200."]}